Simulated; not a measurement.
{"property": "capture of carriers at a defect's level", "host": "wurtzite AlN", "formula": "AlN", "space_group": "P6_3mc", "defect": "Y on a site of Al next to a vacancy of Al", "symbol": "Y_Al–v_Al", "level": "(-2/-3)", "method": "Every value is calculated by DFT, and not measured, in our plane-wave PAW DFT code. Each is under its method's name: the screened hybrid HSE06; DD-r²SCAN, which is r²SCAN with a share of 1/ε∞ = 0.236 of unscreened exact exchange; the middle-range hybrid HISS; or plain r²SCAN, whose gap is too narrow. The cell has 160 sites, on r²SCAN's lattice, with one mean-value k-point and smooth cutoffs centred on 480 eV (HSE06 and HISS) and 510 eV (DD-r²SCAN and r²SCAN). Each charge's start came from a search of many sites, shapes and spins in r²SCAN and HSE06, on an earlier build, or from further HSE06 relaxations that bettered it. HSE06 relaxed those starts. To find two states that a downhill path joins, one charge's structure is then given the other charge and relaxed. Each method relaxed both states at those spins, and followed each along the line through the minima, with closed shells kept unpolarised. Lower electronic states were searched for at both minima's structures, and not at the other points. The points take a looser SCF tolerance than the default, which moved a test's energy by under 0.2 meV. Where the carrier leaves its orbital on the defect, the difference of the two curves is extended as a straight line. Levels have Kumagai and Oba's correction (Phys. Rev. B 89, 195205), and count from that method's own band edges. The ions beyond the cell are added, as a second vibration that a point charge displaces, to the relaxation energies, Huang–Rhys factors, light, barriers and cross-sections. Cross-sections follow Alkauskas, Yan and Van de Walle (Phys. Rev. B 90, 075202), on each method's anharmonic curves. All take HSE06's electron–phonon coupling with the bands within 26 meV of the edge, uncorrected for the cell's charge, and a point charge's Sommerfeld factor at HSE06's harmonic mean mass. That analysis is by our own code. There is no spin–orbit coupling, dispersion term, vibrational entropy or narrowing of the gap by vibrations.", "lab_check": {"result": "This kind missed most of the marks that were set before it was compared with measurements. Only its levels passed. The figures are HSE06's, mostly for Si, Ge and GaN, and no gate oxide or silicon nitride was checked.", "levels": "Passed in HSE06 and DD-r²SCAN, and missed in the other two. 55 of 57 were found, and missed by 0.13 eV on average (10% of the gap), and by up to 0.67. DD-r²SCAN's missed by 0.13, HISS's by 0.18 and r²SCAN's by 0.28. Differences within a host missed by 0.14 eV, which is 90% of their mean size, though those over 0.2 eV had the right sign in 93% of pairs. The only three in oxides (Ga₂O₃ and ZnO) were all about 0.4 eV too shallow (34 to 71% of their depth). HSE06's gaps of GaN and AlN are 8% too narrow, and the other hybrids' 5 to 16% too wide. Oxides' gaps may be further off.", "relaxation_energies": "Missed. 20 were too large by 0.17 eV on average (53% of the measured mean), as an offset and not a factor, and the other hybrids' were larger still. In GaN about 0.07 eV of that comes from how the measured ones are defined. Changes within a host were good to 28%, and those over 0.1 eV had the right sign in 96% of pairs. Ten phonon energies were 37% too low, largely as they leave out the ions beyond the cell.", "light": "Missed. All 16 energies were too low, by 0.45 eV on average (17%; DD-r²SCAN's missed by 12% and HISS's by 11%) and by up to 1.3 in ZnO, though changes over 0.2 eV within a host all had the right sign. Ten widths in GaN were within 11% on average, but their order was unreliable.", "cross_sections": "Missed badly. 30 of 44 got a value. The 16 that release under three times their relaxation energy were off by a median factor of 10, and by up to 10⁵. The other 14 were off by a median factor of about 6,000, and by up to 10¹⁰ or more, nearly all too low, as were all 7 at attractive centres.", "barriers": "Missed. The cross-sections' own had a value for only 11, which missed by 0.02 eV on average, or as much as their size. Of the 16 classical barriers on the curves, 8 were under 0.1 eV, and the rest were 0.12 to 2.3 eV. So a high barrier or a small cross-section here doesn't show that the real capture is slow."}, "known_error": "A random sample, of 69 levels of 25 defects, was repeated in HSE06 in a cell about twice as large, at one k-point. In gaps over 2 eV the levels moved by 0.3% of the gap on average, the relaxation energies by 1.5% of their mean and the barriers by 5% of theirs. In narrower gaps those were 1.3%, 7% and 27%, the last mostly in a few cases. Cross-sections typically moved under twofold, but at worst by over 10⁵ (in Ge). By the later, fuller set of those repeats, about one in nine distances between the minima, and one in seven Huang–Rhys factors, moved by 10% or more. Searching 26 crossings in all coordinates changed their barriers by about 20% of their mean, and lowered 5 by over 0.1 eV. In a small cell, VASP's HSE06 repeated 172 sums of the two relaxation energies to 0.3% of their mean in the wider gaps, and to 0.5% in the narrower. In one more it ended in another electronic state, and was 55% higher. A barrier that rests on an extended curve is rough. Searching 61 defects again, with three times the random moves, found a lower state at 7 of their 183 stable charges (4%).", "definitions": "Q is the mass-weighted distance along the straight line from the higher charge's minimum (x = 0) to the lower's (x = 1). A charge's relaxation energy is its energy at the other's structure above its own minimum. Its phonon energy is from the cell's curvature along Q about that minimum, and its Huang–Rhys factor counts the phonons in its relaxation. A barrier on the curves is the least classical energy at which the two states meet, with the carrier at its band's edge. Tunnelling or a crossing off the line can make a real activation energy far lower, and a repulsive centre's field adds to it. Marcus's is (released − λ)²/4λ, for the mean relaxation energy λ, where the two are within twofold. A capture is inverted if it releases more than the final charge's relaxation energy. Light's energies are vertical ones, between the level and that band's edge. They're given where they lie in the gap and both charges keep the carrier on the defect, and don't show that it glows. A width is at half height, for a Gaussian. It takes one vibration along the line for all those in the cell, and so is narrower than they would give wherever soft and stiff ones both take part. A cross-section is for direct capture by many phonons alone, into one final structure, and is the coefficient over √(3kT/m), with the density-of-states mass. It leaves out capture through excited or hydrogen-like states, other vibrations, Auger capture and light, so a real one can be far larger. The carrier is taken to be in its band, though many oxides trap holes by themselves. A host's atom between the sites, with an empty site beside it, has sometimes just swung aside by about 1 Å, with its bonds whole. A small v is a vacancy.", "notes_with_values_in_HSE06_unless_they_name_another_method": ["Some of these results are doubtful; see the notes after them."], "band_gap_eV": {"HSE06": 5.59, "DD-r²SCAN": 6.65, "HISS": 6.62, "r²SCAN": 4.91}, "level_above_valence_band_eV": {"HSE06": 2.9, "DD-r²SCAN": 3.46, "HISS": 3.38, "r²SCAN": 2.42}, "distance_between_the_minima_u½Å": {"HSE06": 2.13, "DD-r²SCAN": 2.21, "HISS": 2.25, "r²SCAN": 2.06}, "longest_move_of_an_atom_Å": {"HSE06": 0.31, "DD-r²SCAN": 0.33, "HISS": 0.32, "r²SCAN": 0.3}, "part_of_each_relaxation_energy_from_ions_beyond_the_cell_eV": 0.2, "states": [{"charge": -2, "net_spin_μB": 1, "structure_in_HSE06": "One Y lies 0.47 Å from a 4-fold site of Al, with 4 N at 2.17 to 2.26 Å. A 4-fold site of Al is empty, 2.60 Å from the Y. Of the host's other atoms, these have drawn together: Al–N from 3.08 to 2.06 Å.", "relaxation_energy_eV": {"HSE06": 1.08, "DD-r²SCAN": 1.27, "HISS": 1.35, "r²SCAN": 0.83}, "phonon_energy_meV": {"HSE06": 48, "DD-r²SCAN": 50, "HISS": 51, "r²SCAN": 46}, "Huang_Rhys_factor": {"HSE06": 20.0, "DD-r²SCAN": 23.0, "HISS": 24.0, "r²SCAN": 15.0}}, {"charge": -3, "net_spin_μB": 0, "structure_in_HSE06": "One Y lies 0.47 Å from a 4-fold site of Al, with 4 N at 2.16 to 2.26 Å. A 4-fold site of Al is empty, 2.60 Å from the Y. Of the host's other atoms, these have drawn together: Al–N from 3.08 to 2.07 Å and N–Al from 3.08 to 2.20 Å.", "relaxation_energy_eV": {"HSE06": 0.93, "DD-r²SCAN": 1.0, "HISS": 1.04, "r²SCAN": 0.85}, "phonon_energy_meV": {"HSE06": 41, "DD-r²SCAN": 41, "HISS": 40, "r²SCAN": 39}, "Huang_Rhys_factor": {"HSE06": 20.0, "DD-r²SCAN": 21.0, "HISS": 23.0, "r²SCAN": 18.0}}], "electron_capture": {"reaction": "Y_Al–v_Al(-2) + e⁻ → Y_Al–v_Al(-3)", "centre": "repulsive", "energy_released_eV": {"HSE06": 2.7, "DD-r²SCAN": 3.19, "HISS": 3.24, "r²SCAN": 2.48}, "barrier_on_the_curves_eV": {"HSE06": 1.62, "DD-r²SCAN": "over 2.5", "HISS": 2.43, "r²SCAN": 1.45}, "Marcus's_barrier_eV": {"HSE06": 0.71, "DD-r²SCAN": 0.92, "HISS": 0.87, "r²SCAN": 0.8}, "emitted_light_eV": {"HSE06": 1.76, "DD-r²SCAN": 2.19, "HISS": 2.19, "r²SCAN": 1.63}, "its_width_at_0_K_eV": {"HSE06": 0.5, "DD-r²SCAN": 0.51, "HISS": 0.52, "r²SCAN": 0.48}, "absorbed_light_that_frees_the_carrier_eV": {"HSE06": 3.77, "DD-r²SCAN": 4.46, "HISS": 4.59, "r²SCAN": 3.31}, "direct_multiphonon_cross_section_at_300_K_cm²": {"HSE06": "under 1e-24", "DD-r²SCAN": "under 1e-24", "HISS": "under 1e-24", "r²SCAN": "under 1e-24"}, "in_HSE06": {"coupling_eV_per_u½Å": 0.006, "coupling_taken_at": "Y_Al–v_Al(-2)", "Sommerfeld_factor_at_300_K": 0.00012}}, "hole_capture": {"reaction": "Y_Al–v_Al(-3) + h⁺ → Y_Al–v_Al(-2)", "centre": "attractive", "energy_released_eV": {"HSE06": 2.9, "DD-r²SCAN": 3.46, "HISS": 3.38, "r²SCAN": 2.42}, "barrier_rests_on_an_extended_curve_in": "HSE06, DD-r²SCAN, HISS and r²SCAN", "barrier_on_the_curves_eV": {"HSE06": 1.05, "DD-r²SCAN": 2.07, "HISS": "1.1 to 1.8, by where the extension begins", "r²SCAN": "1.3 to 2.1, by where the extension begins"}, "Marcus's_barrier_eV": {"HSE06": 0.89, "DD-r²SCAN": 1.19, "HISS": 1.0, "r²SCAN": 0.75}, "emitted_light_eV": {"HSE06": 1.82, "DD-r²SCAN": 2.19, "HISS": 2.03, "r²SCAN": 1.6}, "its_width_at_0_K_eV": {"DD-r²SCAN": 0.53, "r²SCAN": 0.4}, "absorbed_light_that_frees_the_carrier_eV": {"HSE06": 3.83, "DD-r²SCAN": 4.46, "HISS": 4.43, "r²SCAN": 3.27}, "doubts_on_the_cross_section": "An attractive centre often captures much faster through its hydrogen-like states.", "direct_multiphonon_cross_section_at_300_K_cm²": {"HSE06": 7.9e-19, "DD-r²SCAN": 1.7e-22}, "its_range_among_the_hybrids_in_decades": 3.7, "in_HSE06": {"coupling_eV_per_u½Å": 0.074, "coupling_taken_at": "Y_Al–v_Al(-2)", "Sommerfeld_factor_at_300_K": 47.0, "coefficient_at_300_K_cm³_per_s": 7.3e-12, "cross_section_cm²": {"150 K": 4e-19, "450 K": 2.5e-18}, "its_activation_energy_near_300_K_eV": 0.06}}, "agreement_between_methods": {"the_level_lies": {"in the gap's upper half": "HSE06, DD-r²SCAN and HISS", "in the gap's lower half": "r²SCAN"}, "the_lower_barrier_on_the_curves_is": {"the hole's": "HSE06 and DD-r²SCAN"}, "the_electron's_capture_is": {"inverted": "HSE06, DD-r²SCAN, HISS and r²SCAN"}, "the_hole's_capture_is": {"inverted": "HSE06, DD-r²SCAN, HISS and r²SCAN"}, "range_of_λ_among_the_hybrids_as_percent_of_its_mean": 17}, "atoms_in_HSE06": {"orbital_that_takes_the_carrier": "By Löwdin's projections at x = 0.5 and one k-point, which can make like atoms differ, it has 62% on N4 (mostly p) and 9% on N8 (mostly p), and 4% on the half of the atoms that is furthest from the defect.", "bonds_and_near_distances_that_change_most_Å_from_-2_to_-3": ["N4–Al4 2.757 → 2.199", "Al4–N9 1.933 → 2.207", "N3–N4 3.443 → 3.665", "N4–N2 3.433 → 3.654", "N1–N4 2.918 → 3.116", "Al1–N8 2.237 → 2.320", "Al3–N4 1.864 → 1.802", "N4–Al2 1.862 → 1.801", "Al5–N8 1.869 → 1.823"], "shortest_distances_between_a_vacancy's_neighbours_Å": ["N–N 2.92 → 3.12 (3.07 in the perfect crystal)", "N–N 3.39 → 3.41 (3.11 in the perfect crystal)", "N–N 3.48 → 3.48 (3.11 in the perfect crystal)", "N–N 3.50 → 3.51 (3.11 in the perfect crystal)", "N–N 3.43 → 3.65 (3.07 in the perfect crystal)", "N–N 3.44 → 3.66 (3.07 in the perfect crystal)"], "columns": "atom | place at x = 0, in Å from the defect's middle | move to x = 1, in Å | moments at x = 0 and 1, in μB | Bader charges likewise", "nearest_atoms": ["Y1 | -0.67 0.39 -1.04 | 0.01 0.00 0.00 | 0.00 0.00 | 2.04 2.04", "N1 | -1.07 0.62 1.08 | 0.00 0.00 -0.02 | 0.04 0.00 | -2.30 -2.32", "N2 | 2.33 0.60 0.38 | 0.01 0.00 -0.01 | 0.01 0.00 | -2.41 -2.42", "N3 | 0.65 -2.35 0.37 | 0.00 -0.01 -0.01 | 0.01 0.00 | -2.41 -2.42", "N4 | 0.66 -0.39 3.21 | 0.00 0.00 0.25 | 0.68 0.00 | -1.80 -2.46", "N5 | 0.94 -0.55 -2.14 | 0.01 -0.01 -0.01 | 0.00 0.00 | -2.36 -2.37", "N6 | -2.51 -0.45 -2.03 | 0.00 0.00 0.00 | 0.00 0.00 | -2.37 -2.38", "N7 | -0.87 2.41 -2.03 | 0.00 0.00 0.00 | 0.00 0.00 | -2.38 -2.38", "Al1 | -0.95 0.54 3.14 | 0.06 -0.04 -0.01 | 0.02 0.00 | 2.50 2.50", "Al2 | 2.24 0.54 3.52 | -0.03 -0.02 0.01 | 0.03 0.00 | 2.48 2.48", "Al3 | 0.66 -2.23 3.52 | 0.01 0.03 0.01 | 0.03 0.00 | 2.48 2.48", "N8 | -0.89 0.51 5.37 | -0.08 0.05 0.07 | 0.06 0.00 | -2.42 -2.45", "Al4 | 0.64 -0.38 5.96 | -0.01 0.01 -0.31 | 0.01 0.00 | 2.48 2.49", "Al5 | -2.42 -0.39 5.97 | -0.01 0.01 0.03 | 0.00 0.00 | 2.48 2.48", "N9 | 0.67 -0.40 7.90 | 0.00 0.00 -0.04 | 0.00 0.00 | -2.49 -2.46"]}, "curves_in_HSE06": {"columns": "x | Q in u½Å | the cell's energy in eV above its own minimum, of Y_Al–v_Al(-2) | of Y_Al–v_Al(-3). Brackets mark a point that the curve leaves out, as one charge's electrons are changing their state there or before it, and a dash one that wasn't obtained.", "points": ["-1.25 | -2.65 | 2.636 | 4.836", "-0.95 | -2.03 | 1.429 | 3.353", "-0.66 | -1.39 | 0.627 | 2.230", "-0.35 | -0.75 | 0.169 | 1.401", "0.00 | 0.00 | 0.000 | 0.735", "0.25 | 0.53 | 0.073 | 0.413", "0.50 | 1.06 | 0.272 | 0.189", "0.75 | 1.60 | 0.568 | 0.050", "1.00 | 2.13 | (0.876) | 0.000", "1.43 | 3.04 | (1.158) | 0.205", "1.70 | 3.61 | (1.674) | 0.678", "1.93 | 4.10 | (2.516) | 1.485", "2.13 | 4.53 | (3.755) | 2.696"]}, "repeats": {"HSE06_in_72_sites_at_one_k_point": {"note": "An atom ended 0.5 Å from its start.", "level_above_valence_band_eV": 2.8, "distance_u½Å": 4.15, "relaxation_energies_eV": [0.72, 1.03], "barriers_eV": {"electron": 1.23}}, "HSE06_in_320_sites_at_one_k_point": {"level_above_valence_band_eV": 2.93, "distance_u½Å": 2.19, "relaxation_energies_eV": [1.08, 0.95], "barriers_eV": {"electron": 1.6}, "cross_sections_at_300_K_cm²": {"electron": "under 1e-24", "hole": 6.1e-19}}, "hole's_barrier_in_HSE06_by_a_search_in_all_coordinates_eV": "It was cut short, and gave no result."}, "host_crystal": {"primitive_cell_Å": ["3.1071 0.0000 0.0000", "-1.5536 2.6908 0.0000", "0.0000 0.0000 4.9789"], "supercell_matrix": [[-4, 0, 0], [1, -2, 2], [2, 5, 0]], "nearest_image_Å": 12.4, "means_over_directions_in_r²SCAN": {"optical_permittivity": 4.24, "static_permittivity": 8.23, "mean_longitudinal_optical_phonon_meV": 113}, "masses_of_one_band_and_valley_in_HSE06": {"electron": {"density_of_states": 0.3, "harmonic_mean": 0.3}, "hole": {"density_of_states": 1.6, "harmonic_mean": 0.64}}}, "notes_on_the_results": {"notes_with_values_in_HSE06_unless_they_name_another_method": ["This Y_Al–v_Al(-3) lies 0.08 eV above the lowest that was found at that charge, and so is metastable. The level between the two charges' lowest states is at 2.82 eV from the valence band's edge.", "In HSE06 and HISS the carrier changes its orbital on the defect between the minima. The curves keep to one orbital, so barriers beyond that change are less sure.", "In DD-r²SCAN the bound on the electron's barrier holds only on this straight line. Two parabolas with the mean relaxation energy would cross at under half that height, so a bent path may be far lower.", "In HISS the range of the hole's barrier includes an extension from a point at which two orbitals seem to mix, which tends to be too high."]}, "run_times": ["HSE06 relaxation and search for lower electronic states in our DFT code, 4 runs (159 atoms): 16 to 27 s each on one H100.", "HSE06 in our DFT code: both charges' relaxations, the points of both curves, and the searches for lower electronic states, 3 runs (71 to 319 atoms): 93 to 327 s each on one H100.", "HSE06 relaxation of the perfect supercell, and band edges in the primitive cell, in our DFT code, 3 runs (72 to 320 atoms): 11 to 24 s each on one H200.", "HSE06 electron–phonon couplings with the band edges in our DFT code, 2 runs (159 to 319 atoms): 76 to 255 s each on one H100.", "DD-r²SCAN in our DFT code: both charges' relaxations, the points of both curves, and the searches for lower electronic states (159 atoms): 140 s on one H100.", "DD-r²SCAN relaxation of the perfect supercell, and band edges in the primitive cell, in our DFT code (160 atoms): 17 s on one H200.", "HISS in our DFT code: both charges' relaxations, the points of both curves, and the searches for lower electronic states (159 atoms): 156 s on one H100.", "HISS relaxation of the perfect supercell, and band edges in the primitive cell, in our DFT code (160 atoms): 34 s on one H200.", "r²SCAN in our DFT code: both charges' relaxations, the points of both curves, and the searches for lower electronic states (159 atoms): 518 s on 32 vCPUs (Intel Xeon).", "r²SCAN relaxation of the perfect supercell, and band edges in the primitive cell, in our DFT code (160 atoms): 12 s on one H200.", "HSE06 search for the two states' crossing in all coordinates, in our DFT code, 2 runs (159 atoms): 183 to 1,158 s each on one H100.", "two points in the RPA on HSE06's orbitals in our DFT code, in the small cell, 2 runs (71 atoms): 96 to 144 s each on one H100."]}